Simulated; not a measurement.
{"formula": "CuAu2ZnAl", "space_group": "P2_1/m", "property": "orbital make-up of the electronic states", "method": {"name": "r²SCAN, with Löwdin's projections of the states", "program": "our DFT code", "known_error": "In our tests on 61 crystals, our DFT code and VASP agreed within 0.05 eV on a centre and 1 point on a share nine times in ten, but another choice of orbitals often changes a share by 10 to 60% of itself, and typically moves a centre by 0.1 eV, or by 0.3 for an early metal's d and 0.7 for a metal's p."}, "notes": ["Our DFT code projects the states on free atoms' orbitals, made orthogonal by Löwdin's method, and our own script averages over energy, so counts and shares are approximate.", "A shell's centre is the mean energy of the middle 80% of its filled states, over all its element's atoms, and its marks are the means around their 10% and 90% points. Its count includes its share of the bonds, so a formally empty shell has one too.", "In our tests against measurement (in arXiv:1505.05245 and arXiv:2007.11150), r²SCAN put the d states of Zn and Cd 1.6 to 3.2 eV too high.", "Energies are from the Fermi level, and states are counted down to −12 eV, or −17 for Zn 3d and Al 3p. A shell may have gaps between its marks, so its centre is a mean and needn't be a level. Weight in a distant band can pull a mark far out, and the centre too.", "Densities of states are of both spins, and are converged to about 5%, except beside narrow peaks and in dips. Those at the Fermi level are averaged over about 0.1 eV, so beside a steep edge they take in its tail.", "These states are calculated without spin–orbit coupling, which would split Au 5d."], "caution": "Some of these results are doubtful; see the notes after them.", "structure": {"cell": {"a": 6.244, "b": 3.865, "c": 6.285, "beta": 90.92}, "sites": [["Cu", "2e", 0.1566, 0.25, 0.0656], ["Au", "2e", 0.5286, 0.25, 0.8058], ["Au", "2e", 0.9772, 0.25, 0.666], ["Zn", "2e", 0.7645, 0.25, 0.1799], ["Al", "2e", 0.3268, 0.25, 0.44]], "relaxed_in": "r²SCAN", "starting_structure": "a calculated one from the Alexandria database"}, "values": {"filled_shells": {"Cu 3d": {"electrons_per_atom": 9.8, "centre_eV": -3.21, "lower_mark_eV": -4.8, "upper_mark_eV": -2.5}, "Au 5d": {"electrons_per_atom": 9.7, "centre_eV": -5.66, "lower_mark_eV": -7.3, "upper_mark_eV": -3.8}, "Zn 3d": {"electrons_per_atom": 10.0, "centre_eV": -7.96, "lower_mark_eV": -8.3, "upper_mark_eV": -6.8}, "Al 3p": {"electrons_per_atom": 2.6, "centre_eV": -4.52, "lower_mark_eV": -8.6, "upper_mark_eV": -0.8}}, "states_at_the_fermi_level_per_eV_per_atom": 0.19, "mean_states_per_eV_per_atom_in_ranges_from_the_fermi_level": {"−1.5 to 0 eV": 0.26, "−0.3 to 0 eV": 0.19, "0 to 0.3 eV": 0.2, "0 to 1.5 eV": 0.25}, "shares_at_the_fermi_level_percent": {"Al 3p": 28, "Au 5d": 11, "Cu 3d": 5, "the rest": 56}, "states_at_the_fermi_level_per_eV_per_atom_of_its_element": {"Cu 3d": 0.052, "Au 5d": 0.052, "Zn 3d": 0.005, "Al 3p": 0.26}}, "ground_state": {"method": "r²SCAN", "program": "our DFT code", "energy_above_hull_meV_per_atom": 31, "magnetic_order": "none"}, "notes_on_the_results": {"notes": ["Within 1.5 eV of the Fermi level the density of states, per eV and atom and averaged over about 0.1 eV, is highest (0.34) at the upper end of that range. Within 1.5 eV of the Fermi level it is lowest (0.19) at the Fermi level.", "The rest of the states lies in shells that aren't named, such as most elements' outer s, or in no orbital, as between the atoms. At the Fermi level it is so large that the named shells are a poor description. Most metals' empty p shells aren't projected on, so their neighbours' counts and shares take in part of that weight."]}, "run_times": {"this_property": ["Our DFT code, r²SCAN single point with density of states (10 atoms, 324 k-points, 2,057-point k-mesh for the density of states): 34 s on 16 vCPUs (AMD EPYC)."]}}